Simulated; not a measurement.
{"defect": "a vacancy of O", "place": "2.7 Å into the amorphous Hf₀.₅Zr₀.₅O₂ from interface 2, the first interface of SiO₂ with Hf₀.₅Zr₀.₅O₂", "stack": "Hf₀.₅Zr₀.₅O₂/SiO₂ on Si(001)", "series": ["the O vacancy in a stack of Hf₀.₅Zr₀.₅O₂/SiO₂ on Si(001), by its depth at interface 2, the first interface of SiO₂ with Hf₀.₅Zr₀.₅O₂"], "model": "The clean cell has 289 atoms and is 10.9 × 10.9 Å in the plane. It repeats 16 Å of Si, 6 Å of amorphous SiO₂, 10 Å of amorphous Hf₀.₅Zr₀.₅O₂ and 6 Å of amorphous SiO₂, with no vacuum. The cell is a periodic stack of 16 Å of Si(001), at its own r²SCAN lattice in the plane, and 10 Å of amorphous Hf₀.₅Zr₀.₅O₂, of about 7.5 g/cm³, with 6 Å of amorphous SiO₂ between them on each side. The channel's two faces have 24 Si–O and 4 Si–H bonds, and 2 Si–Si between their own atoms. The film has just enough oxygen to close every shell. The learned potentials NEP89 and PET-MAD melted the film and cooled it over about 160 ps, with restraints that kept the faces' chosen bonds, the layers and a small dipole, and kept it from crystallising. It was chosen from several such quenches for a clean gap and a weak field in the channel, in r²SCAN, as HfO₂/SiO₂ on Si(001), whose elements were then changed. r²SCAN made and undid 12 defects in it, to let it settle, and relaxed its atoms and its period. A real interface has many local structures, and this is only one model.", "method": "Plane-wave PAW DFT in our DFT code, with waves that fade out about a cutoff of 510 eV and end at 561, the one k-point (¼, ¼, ¼) and 0.01 eV of Gaussian smearing. The meta-GGA r²SCAN and the screened hybrid HSE06 each relaxed all the atoms, at a fixed lattice. The learned potential PET-MAD, which knows no charge, relaxed 34 starts near this site and proposed 5 forms. Rough neutral single points, and then the relaxed states' orbitals, suggested which charges could be stable with the Fermi level between about -1.6 and 2.2 eV on HSE06's scale below. No charge past ±4 was tried, nor past ±2 in a cell that differs from the clean one only by an O atom or an added H. r²SCAN relaxed the likeliest forms, and some that were built by rule, with the charge +2, +1 or 0. In each charge that it held, it also relaxed any new form among the lowest two that another learned potential found from those forms and 32 or more distortions. That search had two rounds, whose starts and forms are counted together, repeats included. The second had more and other distortions, and handed up to twice as many forms to r²SCAN. In the end, in the model of the images, one Gaussian and its dipole were replaced, unless that gave a lower energy, by three Gaussian charges of either sign, at the defect's centre and 4 Å above and below it, which add up to its own and are fitted to the far atoms' potential. The forms were then ranked again. HSE06 relaxed the lowest of them and further starts, with the charge +2, +1 or 0. Each charge's lowest state was then solved again, in every functional, with a free spin and a search for lower electronic states. A charge counts only if it stays at the defect. Its periodic images are removed by this study's own solution of Komsa and Pasquarello's model, with a Gaussian charge and a fitted dipole between layers of calculated permittivity, lined up at the far atoms. As a check, HSE06 relaxed each state again in a cell of twice the area, without that search. A layer's band edges are calculated apart, in the same functional on a k-mesh, and lined up by the potential at its inner atoms. They are the bulk material's, and lack a thin layer's confinement, though a monolayer's are those of the lone sheet. A crystal's have r²SCAN's shift from spin–orbit coupling, which nothing else has, and a glass's lie in the tails of its bands. No energy has vibrations or temperature.", "known_errors": "Against 10 measured levels of dangling bonds at Si and SiC under SiO₂, HSE06 was 0.58 eV off on average (28% of the gap). That failed our check, as it did no better between like cases than predicting no change. On Si its +1/0 levels were on average 0.31 eV too low (28%), and its 0/−1 levels 0.13 eV too high (12%). On SiC those of a C adatom over a second-layer C, which may not be the measured centre, were 2.01 eV too high (62%). Against 46 measured levels of main-group defects in bulk crystals, placed in the middle of such stacks' channels, HSE06 gave a value for 43, and was 0.13 eV off on average (7% of the gap). That missed our marks, but beat predicting no change between like cases. Against 24 measured levels of transition metals placed likewise, HSE06 was 0.18 eV off on average (13% of the gap). That passed our check. Against 9 measured levels in insulators, which are less surely assigned, HSE06 gave a value for 7, and was 0.54 eV off on average (8% of the insulator's calculated gap), mostly too low. That missed our marks, but beat predicting no change between like cases. Against 36 measured valence offsets at insulators, HSE06 was 0.73 eV off on average (36% of their size), mostly too low. That missed our marks, but beat predicting no change between like cases. HSE06's isotropic hyperfine couplings were a median of 22% from 9 measured ones. That missed our marks, but beat predicting no change between like cases. This stack's HSE06 barrier for holes from Si into amorphous SiO₂, as a mean over its interfaces, is 0.60 eV (13%) under the median of 4 laboratories' measurements. This stack's HSE06 barrier for electrons from the valence edge of Si into amorphous SiO₂, as a mean over its interfaces, is 0.63 eV (15%) under the median of 2 laboratories' measurements. A 4×4 k-mesh moved r²SCAN's formation energies of seven defects by up to 0.03 eV (about 1%) in a stack on Si that is 12 Å wide, and a Si vacancy's by 0.18 eV (about 5%) in one of 11 Å. The search for forms had one round unless the method says two, and it can miss a lower one, above all in a glass. After one round, a harder search put some charge over 0.1 eV lower in r²SCAN in 18 of 70 random defects, by 0.55 eV on average (19% of those formation energies) and up to 1.3. After two, a third round did so in 8 of 50 others, by 0.47 eV on average (23% of those formation energies) and up to 1.0. A state with fewer than two unpaired electrons had our DFT code's light search for lower electronic states, and its standard one lowered none of 180 such states. In 139 defects, VASP's r²SCAN levels on the same structures differed by 0.02 eV on average (0.8% of the first layer's HSE06 gap).", "notes": ["In HSE06 these atoms have left their sites in the clean stack, by up to 2.0 Å: in charge +2, Zr216. The energies and levels of such a charge include that rearrangement.", "In HSE06's charge +2 the stack has rebonded well beyond the defect, and an atom over 5 Å away has moved by over 1 Å. Its energy and levels include that rearrangement.", "In HSE06's charge +2 the atoms that have moved or rebonded reach nearly or right across the cell, so that form may need its own periodic images. ", "No vacancy was annealed. An ionic glass can close up around an ionised one, so charge +2 may reach lower forms, which would raise its levels. In two bulk cells of amorphous IGZO, anneals gained 0.5 to 0.9 eV, though much of that may have been the glass's own ageing.", "The defect may have further levels in its own layer's wider gap, since a charge whose orbital lies in the bands of Si can't be kept on it here."], "conventions": "Edges, levels and orbitals count from each functional's own valence edge of Si, where that layer comes nearest to the defect. A formation energy has the Fermi level there, and exchanges atoms with O₂ molecules. Atoms keep their numbers in the clean stack. The near atoms' places count from the defect's centre, with z across the layers. Each is at its periodic image nearest that, so a bond may cross the cell's edge. An IAO charge is an atom's charge in our DFT code's intrinsic atomic orbitals. A distortion includes any shift of whole layers against each other, which so small a cell can exaggerate.", "the_site_in_the_clean_stack_in_HSE06": {"atoms": [{"atom": "O284", "bonds_angstrom": ["Zr 2.088", "Zr 2.097", "Hf 2.132"], "bond_angles_degrees": [98.0, 126.3, 128.8], "iao_charge": -0.8}], "distances_between_its_neighbours_angstrom": [3.18, 3.77, 3.77]}, "band_edges_eV": {"HSE06": {"Si": {"valence": 0.0, "conduction": 1.13}, "amorphous SiO₂": {"valence": -3.47, "conduction": 4.0}, "amorphous Hf₀.₅Zr₀.₅O₂": {"valence": -3.14, "conduction": 2.16}}, "HISS": {"Si": {"valence": 0.0, "conduction": 1.41}, "amorphous SiO₂": {"valence": -3.99, "conduction": 4.55}, "amorphous Hf₀.₅Zr₀.₅O₂": {"valence": -3.57, "conduction": 2.54}}, "TASK": {"Si": {"valence": 0.0, "conduction": 1.0}, "amorphous SiO₂": {"valence": -3.22, "conduction": 5.27}, "amorphous Hf₀.₅Zr₀.₅O₂": {"valence": -2.88, "conduction": 2.11}}, "r²SCAN": {"Si": {"valence": 0.0, "conduction": 0.76}, "amorphous SiO₂": {"valence": -2.88, "conduction": 3.48}, "amorphous Hf₀.₅Zr₀.₅O₂": {"valence": -2.67, "conduction": 1.55}}, "G₀W₀ from HSE06, in the bulk crystal, on HSE06's scale, with no like correction to the defect's levels": {"known_error": "G₀W₀'s edges aren't shown to be better than the hybrids'. It has no vertex terms or vibrations, its gap of Si is 1.41 eV, or 26% over the 1.12 measured at room temperature, and a start from r²SCAN made seven crystals' gaps 6 to 15% narrower.", "Si": {"valence": -0.55, "conduction": 0.86}}}, "lowest held charges as the Fermi level rises through the gap of Si": {"HSE06": ["+2", "+1", "0"], "HISS": ["+2", "+1", "0"], "TASK": ["+2", "0"], "r²SCAN": ["+2", "+1", "0"]}, "charge_transition_levels": [{"charges": "+2/+1", "eV": {"HSE06": 0.58, "HISS": 0.58, "TASK": 0.84, "r²SCAN": 0.22}, "against Si": {"in the gap": ["HSE06", "HISS", "TASK", "r²SCAN"]}, "in_HSE06": {"both_charges_can_be_the_lowest": true, "mass_weighted_distortion_angstrom_root_u": 31.0, "note": "The two charges differ in their bonds, so the distortion and any relaxation energy include that rebonding, which may have a barrier.", "from the edges of Si, eV": {"over_valence": 0.58, "under_conduction": 0.55}, "from the edges of amorphous SiO₂, eV": {"over_valence": 4.05, "under_conduction": 3.42}, "from the edges of amorphous Hf₀.₅Zr₀.₅O₂, eV": {"over_valence": 3.72, "under_conduction": 1.59}}}, {"charges": "+1/0", "eV": {"HSE06": 0.83, "HISS": 1.02, "TASK": 0.74, "r²SCAN": 0.58}, "against Si": {"in the gap": ["HSE06", "HISS", "TASK", "r²SCAN"]}, "in_HSE06": {"both_charges_can_be_the_lowest": true, "mass_weighted_distortion_angstrom_root_u": 3.9, "from the edges of Si, eV": {"over_valence": 0.83, "under_conduction": 0.3}, "from the edges of amorphous SiO₂, eV": {"over_valence": 4.3, "under_conduction": 3.17}, "from the edges of amorphous Hf₀.₅Zr₀.₅O₂, eV": {"over_valence": 3.97, "under_conduction": 1.33}, "eV in a cell of twice the area": 0.84}}], "U = E(q+1) + E(q−1) − 2E(q), in eV, by q": {"+1": {"HSE06": 0.25, "HISS": 0.44, "TASK": -0.1, "r²SCAN": 0.35}}, "charge_states": [{"charge": "+2", "formation_energy_eV": {"HSE06": 5.06, "HISS": 5.29, "r²SCAN": 5.89}, "in_HSE06": {"net_spin_moment_mu_B": 0, "atoms": [{"atom": "Zr245", "bonds_angstrom": {"O234": 1.986, "O179": 2.017, "O218": 2.037, "O158": 2.059, "O265": 2.229, "O183": 2.544}, "iao_charge": 1.58, "iao_charge_in_the_clean_stack": 1.56}, {"atom": "Zr216", "bonds_angstrom": {"O264": 1.923, "O163": 1.944, "O256": 2.038, "O241": 2.296, "O121": 2.338, "O214": 2.42}, "iao_charge": 1.71, "iao_charge_in_the_clean_stack": 1.68}, {"atom": "Hf176", "bonds_angstrom": {"O238": 2.016, "O124": 2.066, "O234": 2.101, "O128": 2.134, "O218": 2.157, "O212": 2.163}, "iao_charge": 1.55, "iao_charge_in_the_clean_stack": 1.53}, {"atom": "Hf123", "bonds_angstrom": {"O265": 2.033, "O261": 2.052, "O270": 2.127, "O142": 2.151, "O247": 2.158, "O193": 2.188}, "iao_charge": 1.59, "iao_charge_in_the_clean_stack": 1.6}, {"atom": "O218", "bonds_angstrom": {"Zr245": 2.037, "Hf176": 2.157, "Hf150": 2.192}, "bond_angles_degrees": [99.0, 125.5, 135.2], "iao_charge": -0.79, "iao_charge_in_the_clean_stack": -0.75}, {"atom": "Zr136", "bonds_angstrom": {"O226": 1.944, "O124": 1.971, "O288": 2.039, "O167": 2.067, "O238": 2.205}, "iao_charge": 1.58, "iao_charge_in_the_clean_stack": 1.62}, {"atom": "O165", "bonds_angstrom": {"Zr274": 2.075, "Zr148": 2.097, "Zr168": 2.24}, "bond_angles_degrees": [106.7, 107.5, 117.4], "iao_charge": -0.81, "iao_charge_in_the_clean_stack": -0.82}, {"atom": "O173", "bonds_angstrom": {"Si135": 1.62, "Hf140": 1.992}, "bond_angles_degrees": [131.2], "iao_charge": -0.87, "iao_charge_in_the_clean_stack": -0.85}], "distances_across_the_defect_angstrom": {"Zr245–Hf176": 3.19, "Zr216–Hf176": 5.47, "Zr245–Zr216": 6.01}, "new_bonds_angstrom": {"Hf126–O207": 2.6, "O165–Zr274": 2.08, "Hf176–O218": 2.16, "O179–Zr245": 2.02, "O183–Hf253": 2.31, "O214–Zr216": 2.42, "Zr216–O241": 2.3}, "broken_bonds_angstrom": {"Hf123–O218": 3.39, "Zr136–O165": 2.95, "O173–Zr208": 3.39, "Hf176–O200": 3.38, "O179–Hf253": 3.01, "O197–Zr216": 4.38, "O215–Zr274": 3.3, "O273–Zr274": 2.89}, "largest_move_of_a_host_atom_angstrom": {"within 5 Å": 2.07, "beyond": 1.06}, "included_correction_for_periodic_images_eV": -0.15, "near_atoms_angstrom": {"O234": [0.7, -1.89, -0.08], "Hf176": [1.32, -0.69, 1.53], "O212": [0.46, 1.23, 2.02], "O265": [-2.55, -0.76, 0.56], "Zr245": [-1.11, -2.46, 0.48], "O218": [-0.42, -1.74, 2.26], "O128": [2.89, 0.71, 1.14], "O264": [1.27, -0.25, -3.09], "O197": [-1.2, 3.2, 0.04], "O256": [2.18, 1.99, -1.82], "O249": [-1.98, -1.32, -2.56], "O200": [3.23, -0.57, -1.26], "Hf268": [-1.04, 2.76, 1.93], "O163": [-0.89, 1.03, -3.37], "O261": [-1.67, 0.08, 3.44], "Zr216": [0.96, 1.62, -3.41], "O238": [2.89, -1.95, 1.75], "O124": [1.59, -0.66, 3.58], "O270": [-2.96, 1.97, 1.89], "Si135": [2.77, -0.75, -2.84], "Hf123": [-3.37, -0.08, 2.29], "O158": [-2.68, -3.01, -0.73], "O183": [-0.48, -3.98, -1.46], "O121": [-0.36, 3.41, -2.7], "O179": [-0.32, -4.25, 0.98], "Hf150": [-1.43, -1.92, 4.19], "O247": [-3.35, -1.74, 3.67], "Zr136": [2.74, -2.22, 3.93], "O173": [3.68, 0.2, -3.79], "O142": [-4.98, -1.4, 1.78], "O241": [2.11, 3.56, -3.83], "O167": [1.76, -4.03, 3.73], "O193": [-5.11, 1.07, 2.94], "O214": [1.2, 2.28, -5.73], "O288": [4.63, -1.51, 4.19], "Hf140": [-5.31, 0.8, -3.62], "Zr168": [-4.97, -2.92, 3.14], "O226": [2.37, -2.73, 5.77], "Zr274": [4.0, -5.39, 1.65], "O165": [4.46, -4.58, 3.5], "Zr148": [5.08, 4.74, 4.75]}}, "higher_forms_without_the_electronic_search": {"r²SCAN": [{"eV_higher": 0.07, "net_spin_moment_mu_B": 0, "new_bonds_angstrom": {"O179–Zr245": 2.52}}, {"eV_higher": 0.33, "net_spin_moment_mu_B": 0, "new_bonds_angstrom": {"O165–Zr274": 2.21, "O179–Zr245": 2.07, "O183–Hf253": 2.27, "O214–Zr216": 2.53, "Zr216–O241": 2.27}, "broken_bonds_angstrom": {"Zr136–O165": 3.11, "O179–Hf253": 3.09, "O197–Zr216": 4.17}}, {"eV_higher": 0.45, "net_spin_moment_mu_B": 0, "new_bonds_angstrom": {"Hf140–O277": 2.68, "O165–Zr274": 2.25, "O179–Zr245": 2.03, "O183–Hf253": 2.25, "O214–Zr216": 2.6, "Zr216–O241": 2.26, "O229–Zr245": 2.41, "Zr245–O246": 2.65}, "broken_bonds_angstrom": {"Zr136–O165": 3.04, "O197–Zr216": 4.14, "Zr245–O265": 3.2}}]}}, {"charge": "+1", "formation_energy_eV": {"HSE06": 5.64, "HISS": 5.86, "r²SCAN": 6.12}, "in_HSE06": {"net_spin_moment_mu_B": 1, "atoms": [{"atom": "Zr245", "bonds_angstrom": {"O218": 1.959, "O234": 2.038, "O158": 2.065, "O265": 2.162, "O183": 2.192}, "iao_charge": 1.4, "iao_charge_in_the_clean_stack": 1.56}, {"atom": "Zr216", "bonds_angstrom": {"O163": 1.976, "O256": 2.01, "O264": 2.017, "O121": 2.085, "O197": 2.212}, "iao_charge": 1.53, "iao_charge_in_the_clean_stack": 1.68}, {"atom": "Hf176", "bonds_angstrom": {"O234": 2.029, "O238": 2.039, "O124": 2.045, "O128": 2.122, "O212": 2.152, "O200": 2.281}, "iao_charge": 1.42, "iao_charge_in_the_clean_stack": 1.53}], "distances_across_the_defect_angstrom": {"Zr245–Hf176": 3.39, "Zr245–Zr216": 3.9, "Zr216–Hf176": 4.03}, "largest_move_of_a_host_atom_angstrom": {"within 5 Å": 0.53, "beyond": 0.13}, "hirshfeld_spins": {"Zr245": 0.28, "Zr216": 0.26, "Hf176": 0.18}, "hyperfine_couplings_MHz": [{"atom": "Zr216", "isotope": "Zr-91", "isotropic": -130.1, "principal_values": [-149.4, -122.5, -118.5]}, {"atom": "Zr245", "isotope": "Zr-91", "isotropic": -117.0, "principal_values": [-137.8, -109.5, -103.6]}, {"atom": "Hf176", "isotope": "Hf-177", "isotropic": 63.2, "principal_values": [54.3, 58.0, 77.4]}, {"atom": "O264", "isotope": "O-17", "isotropic": -18.2, "principal_values": [-28.3, -13.4, -13.0]}], "localised_orbitals": [{"eV": -0.38, "spin": "up", "filling": 1.0, "share_on_the_near_atoms": 0.9, "largest_shares": {"Zr245": 0.22, "Zr216": 0.21, "Hf176": 0.13, "O264": 0.09}}, {"eV": 1.49, "spin": "down", "filling": 0.0, "share_on_the_near_atoms": 0.82, "largest_shares": {"Zr216": 0.2, "Zr245": 0.2, "Hf176": 0.13, "O212": 0.06}}, {"eV": 2.2, "spin": "up", "filling": 0.0, "share_on_the_near_atoms": 0.37, "largest_shares": {"Zr144": 0.11, "Zr216": 0.09, "Zr245": 0.09, "Hf176": 0.05}}, {"eV": 2.31, "spin": "up", "filling": 0.0, "share_on_the_near_atoms": 0.45, "largest_shares": {"Zr216": 0.12, "Zr245": 0.1, "Hf176": 0.08, "Zr208": 0.04}}], "included_correction_for_periodic_images_eV": -0.12, "near_atoms_angstrom": {"Zr245": [-1.08, -1.83, 0.04], "Zr216": [0.04, 1.55, -1.54], "O264": [0.84, -0.24, -2.02], "Hf176": [1.71, -0.54, 1.48], "O234": [0.84, -2.17, 0.64], "O212": [0.69, 1.24, 2.14], "O265": [-2.65, -0.35, 0.08], "O197": [-0.85, 2.82, 0.04], "O200": [2.84, -0.59, -0.5], "O218": [-1.64, -1.85, 1.91], "O256": [1.94, 2.19, -1.39], "Si135": [2.37, -0.62, -2.13], "O183": [-0.24, -3.1, -1.54], "O163": [-1.03, 1.1, -3.14], "Hf268": [-0.91, 2.61, 2.12], "O249": [-2.15, -1.21, -2.64], "O128": [3.21, 0.96, 1.45], "O124": [1.4, -0.96, 3.46], "O158": [-2.64, -2.94, -0.75], "O121": [-0.51, 3.39, -2.36], "O238": [3.24, -1.81, 1.9]}}, "change of HSE06's formation energy in a cell of twice the area, eV": -0.01}, {"charge": "0", "formation_energy_eV": {"HSE06": 6.47, "HISS": 6.88, "r²SCAN": 6.69}, "in_HSE06": {"net_spin_moment_mu_B": 0, "atoms": [{"atom": "Zr245", "bonds_angstrom": {"O218": 1.979, "O234": 2.028, "O158": 2.13, "O183": 2.204, "O265": 2.216}, "iao_charge": 1.27, "iao_charge_in_the_clean_stack": 1.56}, {"atom": "Zr216", "bonds_angstrom": {"O163": 1.989, "O264": 1.999, "O256": 2.027, "O121": 2.158, "O197": 2.328}, "iao_charge": 1.41, "iao_charge_in_the_clean_stack": 1.68}, {"atom": "Hf176", "bonds_angstrom": {"O234": 2.047, "O124": 2.09, "O238": 2.103, "O128": 2.125, "O212": 2.15, "O200": 2.314}, "iao_charge": 1.3, "iao_charge_in_the_clean_stack": 1.53}], "distances_across_the_defect_angstrom": {"Zr245–Hf176": 3.23, "Zr245–Zr216": 3.72, "Zr216–Hf176": 3.82}, "largest_move_of_a_host_atom_angstrom": {"within 5 Å": 0.25, "beyond": 0.05}, "localised_orbitals": [{"eV": 0.22, "spin": "both", "filling": 1.0, "share_on_the_near_atoms": 0.91, "largest_shares": {"Zr245": 0.24, "Zr216": 0.23, "Hf176": 0.18, "O212": 0.05}}], "included_correction_for_periodic_images_eV": 0.0, "near_atoms_angstrom": {"Zr245": [-1.04, -1.76, 0.02], "Zr216": [0.07, 1.43, -1.54], "Hf176": [1.6, -0.49, 1.4], "O234": [0.82, -2.24, 0.67], "O264": [0.9, -0.22, -2.3], "O212": [0.7, 1.28, 2.21], "O265": [-2.74, -0.35, 0.09], "O200": [2.8, -0.61, -0.57], "O197": [-0.85, 2.83, 0.08], "O218": [-1.63, -1.78, 1.91], "O256": [1.96, 2.15, -1.38], "Si135": [2.42, -0.64, -2.22], "O183": [-0.22, -3.08, -1.55], "Hf268": [-0.93, 2.6, 2.11], "O163": [-1.06, 1.1, -3.14], "O128": [3.15, 0.96, 1.4], "O249": [-2.16, -1.22, -2.64], "O124": [1.31, -0.97, 3.41], "O158": [-2.64, -2.92, -0.77], "O238": [3.19, -1.79, 1.87], "O121": [-0.53, 3.34, -2.33]}}, "change of HSE06's formation energy in a cell of twice the area, eV": 0.0}], "to_add_to_HSE06's_formation_energies_eV": {"with O from amorphous SiO₂ that is in equilibrium with the element Si": -4.29}, "agreement_of_the_functionals": {"formation_energies_of_one_sign": "3 of 3"}, "run_times": ["r²SCAN relaxation in our DFT code, 15 runs (288 to 289 atoms): 153 to 2,528 s each on 16 vCPUs (AMD EPYC, Intel Xeon).", "search of the defect's forms with the learned potential PET-MAD, 2 runs (288 atoms): 244 to 436 s each on 16 vCPUs (AMD EPYC).", "r²SCAN single point with a search for lower states in our DFT code, 4 runs (288 to 289 atoms): 189 to 593 s each on 32 vCPUs (AMD EPYC, Intel Xeon).", "r²SCAN rough single points on the proposed forms in our DFT code, 2 runs (288 atoms): 144 to 234 s each on 16 vCPUs (AMD EPYC, Intel Xeon).", "relaxations with a learned potential, and not DFT, 6 runs (288 atoms): 4 to 20 s each on one shared H100.", "HSE06 relaxation in our DFT code, 4 runs (288 to 289 atoms): 484 to 876 s each on 32 vCPUs (AMD EPYC).", "HSE06 single point with a search for lower states in our DFT code, 4 runs (288 to 289 atoms): 1,316 to 3,663 s each on 32 vCPUs (AMD EPYC, Intel Xeon).", "HISS single point with a search for lower states in our DFT code, 3 runs (288 atoms): 81 to 103 s each on one H100.", "HISS single point with a search for lower states in our DFT code (289 atoms): 1,552 s on 32 vCPUs (AMD EPYC).", "TASK single point with a search for lower states in our DFT code, 3 runs (288 atoms): 20 to 34 s each on one H100.", "TASK single point with a search for lower states in our DFT code (289 atoms): 173 s on 32 vCPUs (AMD EPYC).", "HSE06 single point with a search for lower states in our DFT code, 2 runs (288 atoms): 179 to 290 s each on one H100.", "r²SCAN relaxation in our DFT code (289 atoms): 18 s on one H100.", "HSE06 relaxation in our DFT code (578 atoms): 70 s on one H200.", "HSE06 relaxation in our DFT code, 3 runs (577 atoms): 68 to 143 s each on one H100."]}